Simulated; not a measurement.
{"formula": "Sr(N3)F", "space_group": "P2_1/m", "property": "effective masses", "method": {"name": "r²SCAN without spin–orbit coupling or phonons, as the bare bands' conductivity masses, averaged over each edge's carriers at 300 K", "program": "The DFT code and BoltzTraP2 26.3.1", "known_error": "We have no test on bands as narrow as its holes', whose masses depend strongly on the functional, and whose real carriers often hop as small polarons, while in our tests the electrons' masses of 12 semiconductors were 8% off HSE06's."}, "notes": ["A carrier's mass is the harmonic mean over directions.", "The distance to the next band is the least at one k-point, among the states within 0.1 eV of the edge.", "Coordinates of k are in the reciprocal axes of the conventional cell.", "The remaining notes are on the crystal's structure and ground state.", "r²SCAN makes azides too stable beside N₂. So an azide can seem stable though the real one would release energy by giving off N₂.", "The gap in r²SCAN is typically 20 to 30% too narrow, by our tests."], "structure": {"cell": {"a": 5.57, "b": 3.91, "c": 6.723, "beta": 100.08}, "sites": [["Sr", "2e", 0.1685, 0.25, 0.3075], ["N", "2e", 0.1414, 0.25, 0.8831], ["N", "2e", 0.3373, 0.25, 0.8403], ["N", "2e", 0.5307, 0.25, 0.7966], ["F", "2e", 0.8076, 0.25, 0.4714]], "relaxed_in": "r²SCAN", "starting_structure": "a calculated one from the Alexandria database"}, "values": {"electron_mass_mₑ": 1.4, "electron_masses_by_direction_mₑ": {"at 19° from a": 0.83, "along b": 2.0, "at 19° from the normal to the ab plane": 2.6}, "electron_density_of_states_mass_mₑ": 2.5, "effective_density_of_conduction_states_at_300_K_per_cm3": 1e+20, "conduction_bottom_at": "near k = (0, 0.3, 0.49)", "distance_to_the_next_conduction_band_eV": 0.27, "hole_mass_mₑ": 3.7, "hole_masses_by_direction_mₑ": {"along a": 1.8, "along b": 4.2, "normal to the ab plane": 40}, "hole_density_of_states_mass_mₑ": 6.3, "effective_density_of_valence_states_at_300_K_per_cm3": 3.9e+20, "valence_top_at": "zone-boundary point k = (0.5, 0, −0.5)", "distance_to_the_next_valence_band_eV": 0.01}, "ground_state": {"method": "r²SCAN", "program": "dft", "energy_above_hull_meV_per_atom": 77, "magnetic_order": "none"}, "run_times": {"this_property": ["r²SCAN single point with band energies, 2 runs (10 atoms, 60 k-points): 6 s (bands at 2 k-points) and 10 s (bands at 109 k-points) on 4 vCPUs (AMD EPYC).", "r²SCAN single point with band energies, 4 runs (10 atoms, 60 k-points): from 6 s (bands at 299 k-points) to 7 s (bands at 320 k-points) on 16 vCPUs (AMD EPYC), summing to 26 s.", "BoltzTraP2, band interpolation and Boltzmann transport (10 atoms, 4 bands, 622 irreducible k-points): 12 s on 4 vCPUs (AMD EPYC).", "Together these used 8.8 vCPU-minutes."]}}